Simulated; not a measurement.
{"formula": "Sc2ZrRh3Si3", "space_group": "Amm2", "property": "orbital make-up of the electronic states", "method": {"name": "r²SCAN, with Löwdin's projections of the states", "program": "our DFT code", "known_error": "In our tests on 61 crystals, our DFT code and VASP agreed within 0.05 eV on a centre and 1 point on a share nine times in ten, but another choice of orbitals often changes a share by 10 to 60% of itself, and typically moves a centre by 0.1 eV, or by 0.3 for an early metal's d and 0.7 for a metal's p."}, "notes": ["Our DFT code projects the states on free atoms' orbitals, made orthogonal by Löwdin's method, and our own script averages over energy, so counts and shares are approximate.", "A shell's centre is the mean energy of the middle 80% of its filled states, over all its element's atoms, and its marks are the means around their 10% and 90% points. Its count includes its share of the bonds, so a formally empty shell has one too.", "Energies are from the Fermi level, and states are counted down to −12 eV, or −17 for Sc 3d, Zr 4d and Si 3p. A shell may have gaps between its marks, so its centre is a mean and needn't be a level. Weight in a distant band can pull a mark far out, and the centre too.", "Densities of states are of both spins, and are converged to about 5%, except beside narrow peaks and in dips. Those at the Fermi level are averaged over about 0.1 eV, so beside a steep edge they take in its tail.", "The rest of the states lies in shells that aren't named, such as most elements' outer s, or in no orbital, as between the atoms. Most metals' empty p shells aren't projected on, so their neighbours' counts and shares take in part of that weight.", "The d shell of Sc is wide enough to take in part of the neighbours' states, so its weight in the filled states and at the Fermi level can be too high."], "structure": {"cell": {"a": 3.841, "b": 11.31, "c": 6.54}, "sites": [["Sc", "4d", 0, 0.2118, 0], ["Zr", "2a", 0, 0, 0.3646], ["Rh", "2b", 0.5, 0, 0.0338], ["Rh", "4e", 0.5, 0.1217, 0.6654], ["Si", "2a", 0, 0, 0.7906], ["Si", "4e", 0.5, 0.1681, 0.2883]], "relaxed_in": "r²SCAN", "starting_structure": "a calculated one from the Open Quantum Materials Database"}, "values": {"filled_shells": {"Sc 3d": {"electrons_per_atom": 1.9, "centre_eV": -2.34, "lower_mark_eV": -6.3, "upper_mark_eV": -0.5}, "Zr 4d": {"electrons_per_atom": 3.0, "centre_eV": -2.68, "lower_mark_eV": -6.5, "upper_mark_eV": -0.6}, "Rh 4d": {"electrons_per_atom": 8.3, "centre_eV": -3.11, "lower_mark_eV": -5.1, "upper_mark_eV": -1.4}, "Si 3p": {"electrons_per_atom": 3.0, "centre_eV": -3.37, "lower_mark_eV": -5.4, "upper_mark_eV": -0.9}}, "states_at_the_fermi_level_per_eV_per_atom": 0.48, "mean_states_per_eV_per_atom_in_ranges_from_the_fermi_level": {"−1.5 to 0 eV": 0.58, "−0.3 to 0 eV": 0.35, "0 to 0.3 eV": 0.48, "0 to 1.5 eV": 0.51}, "shares_at_the_fermi_level_percent": {"Rh 4d": 34, "Sc 3d": 22, "Si 3p": 18, "Zr 4d": 18, "the rest": 9}, "states_at_the_fermi_level_per_eV_per_atom_of_its_element": {"Sc 3d": 0.48, "Zr 4d": 0.75, "Rh 4d": 0.48, "Si 3p": 0.25}}, "ground_state": {"method": "r²SCAN", "program": "our DFT code", "energy_above_hull_meV_per_atom": 34, "magnetic_order": "none"}, "notes_on_the_results": {"notes": ["Within 1.5 eV of the Fermi level the density of states, per eV and atom and averaged over about 0.1 eV, is highest (0.90) at −1.15 eV. Within 1.5 eV of the Fermi level it is lowest (0.29) at −0.30 eV."]}, "run_times": {"this_property": ["Our DFT code, r²SCAN single point with density of states (9 atoms, 441 k-points, 2,448-point k-mesh for the density of states): 36 s on 16 vCPUs (AMD EPYC)."]}}